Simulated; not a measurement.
{"formula": "ZnIrSbO6", "space_group": "P4_2nm", "property": "Mössbauer parameters", "of": {"nucleus": "121Sb"}, "method": {"name": "r²SCAN", "program": "dft", "known_error": "In our tests its isomer shifts missed 16 measured ones by 0.5 mm/s on average, and its quadrupole couplings missed 83 measured ones of various elements, three of them Sb's, by 10% in the median."}, "notes": ["The parameters are for atoms at rest. Velocities are for the γ ray of 37.13 keV. The coupling is eQVzz, for the ground level's tabulated quadrupole moment Q of −543 mb (Stone, IAEA, INDC(NDS)-0833, 2021).", "The hyperfine field rests on the calculated magnetic order, leaves out its orbital and dipolar parts, and isn't given as a value. At Sb in Pd₂MnSb it was 15% too large (Phys. Rev. C 13, OSTI 7362589).", "The isomer shift is against InSb, from the density at the nucleus by a straight line that is fitted to the measured shifts of 16 sites. In our tests that line put InSb itself at +0.47 mm/s, and not at zero. How well it ranks similar crystals hasn't been tested.", "Spin–orbit coupling is left out, which can move the gradients at and beside Ir and Sb. In our tests it moved some heavy elements' by next to nothing, and Bi's in Bi₂Se₃ by over half.", "The gradients are those of the magnetic state, whose order, uneven filling of the orbitals or slight distortion can give a site a gradient or an asymmetry that the structure's symmetry forbids.", "The remaining notes are on the crystal's structure and ground state.", "The magnetic orders were compared without spin–orbit coupling, which is strong on Ir, and can change which is lowest.", "r²SCAN can choose the wrong magnetic order, or give one to a crystal that really has none."], "caution": "The crystal's structure or ground state is in some doubt; see the notes after the results.", "values": {"sites": {"Sb": {"isomer_shift_mm_per_s": 6.72, "quadrupole_coupling_mm_per_s": -3.13, "Vzz_1e21_V_per_m2": 7.14, "asymmetry": 0.4, "Vzz_axis": "at right angles to c", "contact_hyperfine_field_T": null}}}, "structure": {"cell": {"a": 4.602, "c": 9.385}, "sites": [["Zn", "2a", 0, 0, 0], ["Ir", "2a", 0, 0, 0.3345], ["Sb", "2a", 0, 0, 0.6676], ["O", "4c", 0.1888, 0.1888, 0.4966], ["O", "4c", 0.195, 0.195, 0.1711], ["O", "4c", 0.2034, 0.2034, 0.8286]], "relaxed_in": "r²SCAN", "starting_structure": "a calculated one from the Alexandria database"}, "ground_state": {"method": "r²SCAN", "program": "dft", "energy_above_hull_meV_per_atom": 34, "magnetic_order": "antiferromagnetic"}, "notes_on_the_results": {"notes": ["At Sb the calculation gives a contact hyperfine field of size 3.9 T.", "By Löwdin's projections, Sb's valence shell holds 1.05 s and 1.74 p electrons, of which the p orbital along the axis of Vzz holds 0.57 electrons, and the two across it 0.58 each on average. These counts move charge from anions to cations, so they compare only between sites with like neighbours, and to about 0.03 electron. In our tests an imbalance of under 0.2 electron followed the gradient poorly. In a few test crystals an s electron was worth about −19 mm/s of shift, and a p electron +1.", "The remaining notes are on the crystal's structure and ground state.", "Without a U, the gap in r²SCAN of a compound with moments on an open d shell can be several times too narrow.", "By the formula's charges, its Ir has four 5d electrons, and in an octahedron spin–orbit coupling usually leaves such an ion with no moment (J = 0). So the real crystal may well have no moments on Ir, and no order of them. In our tests K₂OsBr₆ and Ba₂YIrO₆ kept their moments even with the coupling, though both are really non-magnetic (Warzanowski et al., doi:10.1103/PhysRevB.108.125120, 2023; and Hammerath et al., arXiv:1707.06027, 2017)."]}, "run_times": {"this_property": ["r²SCAN single point with electric field gradients (36 atoms, 100 k-points, spin-polarised): 28 s on 16 vCPUs (AMD EPYC).", "r²SCAN single point (36 atoms, 100 k-points, spin-polarised): 35 s on 16 vCPUs (AMD EPYC).", "Together these used 17 vCPU-minutes."]}}